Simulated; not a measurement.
{"formula": "BaCrF4", "space_group": "I4/mcm", "property": "electric field gradients and quadrupole couplings", "method": {"name": "r²SCAN+U (U = 1 eV on Cr)", "program": "dft", "known_error": "In our tests on 74 crystals, none a known magnet or with a U, 83 quadrupole couplings lay typically 10% from the measured ones, but small ones can be far off, and in four salts with nearly degenerate d orbitals Fe's Mössbauer splittings were mostly 1.6 to 3 times too large."}, "notes": ["The gradients are for atoms at rest. Vzz is the tensor's principal value of largest size. A coupling is the size of eQVzz/h, for the isotope's tabulated quadrupole moment Q (Stone, IAEA, INDC(NDS)-0833, 2021).", "The gradients are those of the magnetic state, whose order, uneven filling of the orbitals or slight distortion can give a site a gradient or an asymmetry that the structure's symmetry forbids. Where it makes a site's atoms differ, the largest is given. An NQR line leaves out the hyperfine field of that order, which would split it.", "The remaining notes are on the crystal's structure and ground state.", "In our tests on five chlorides and bromides, the gap in r²SCAN with a U was up to 1.5 eV too narrow. We have tested no fluoride, whose gap may be several eV too narrow.", "r²SCAN+U can choose the wrong magnetic order, or give one to a crystal that really has none."], "caution": "The crystal's structure or ground state is in some doubt; see the notes after the results.", "structure": {"cell": {"a": 6.016, "c": 11.216}, "sites": [["Ba", "4a", 0, 0, 0.25], ["Cr", "4d", 0, 0.5, 0], ["F", "16l", 0.1654, 0.6654, 0.122]], "relaxed_in": "r²SCAN+U (U = 1 eV on Cr)", "starting_structure": "a guess, made by putting other elements into another crystal's structure, and relaxing or resizing it with learned potentials"}, "values": {"sites": {"Ba": {"Vzz_1e21_V_per_m2": 5.18, "asymmetry": 0.0, "Vzz_axis": "along c", "isotope": "137Ba", "quadrupole_coupling_size_MHz": 29.5, "highest_NQR_line_MHz": 14.8}, "Cr": {"Vzz_1e21_V_per_m2": 2.25, "asymmetry": 0.25, "isotope": "53Cr", "quadrupole_coupling_size_MHz": 8.15, "highest_NQR_line_MHz": 4.12}, "F": {"Vzz_1e21_V_per_m2": 5.54, "asymmetry": 0.35}}}, "ground_state": {"method": "r²SCAN+U", "program": "dft", "energy_above_hull_meV_per_atom": 50, "magnetic_order": "ferromagnetic", "kind_of_order_is_decided_in_this_method": false}, "notes_on_the_results": {"notes": ["The remaining notes are on the crystal's structure and ground state.", "The lowest calculated mixture of competing phases rests on the fitted energy of Cr, with which that metal's compounds are usually off by 0.1 eV for each of its atoms, and seldom by over 0.3. Alloys and other metal-rich compounds of Cr are left out in r²SCAN+U, and one of them might lower the mixture.", "The magnetic order is undecided, since the lowest states are too close to rank with confidence.", "The gap depends on the order: in r²SCAN+U and on the same k-points, another state, with opposed spins and no net moment, has a gap that is 0.21 eV wider.", "The electrons with a U may settle in several states, and this is the lowest that a search found in this cell."]}, "run_times": {"this_property": ["r²SCAN+U single point with electric field gradients (12 atoms, 6×6×6 k-mesh, spin-polarised): 33 s on 4 vCPUs (AMD EPYC)."]}}